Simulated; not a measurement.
{"material": "ScRu on Ge(111)", "family": "metallic compounds on silicon and germanium", "design": {"semiconductor": "Ge", "face": "(111)", "contact": "ScRu"}, "name": "ScRu on Ge(111)", "semiconductor": "Ge", "semiconductor_face": "(111)", "contact": "ScRu", "contact_structure": "relaxed from COD 1523180", "contact_space_group": "Pm-3m", "spin": "none, so any magnetic order is left out", "terminating_element": null, "segregated_element": null, "method": "Periodic cells of alternating semiconductor and contact, each with two interfaces and its own orientation of the contact, which takes the strain. The learned potential PET-MAD chose each cell's endings and arrangement. Our DFT code then relaxed all but the semiconductor's middle in r²SCAN (PAW, 480 eV). A barrier joins r²SCAN's Fermi level to the bulk's HSE06 band edges through the electrostatic potential in that middle, with spin–orbit coupling in the valence edge. It and the interface energy are means of the cell's two interfaces. The interface energy is against the bulk semiconductor and the strained contact, whose strain energy is the learned potential's, at the chemical potentials given, which are in the middle of any range that is left free, and against the pure element for any added atoms. That with no reservoir has each cell at the potentials that favour it least, of those that the two crystals allow. A relaxation has settled once its forces are under 0.12 eV/Å and the next step promises under 0.03 eV, or once they are under 0.35 eV/Å and two steps have gained under 0.03 eV.", "check_against_measurements": {"summary": "This method failed its comparison with measurements on such contacts. Against published barriers of 12 compound contacts on Si and Ge, half of them sputtered nitrides and most with one reading, it was 0.30 eV off (root mean square). The difference between two contacts was 0.36 eV off, which is worse than the 0.26 eV of predicting none, and had the right sign in only 7 of 18 pairs that differ by 0.2 eV or more. Three of the nitrides, including the worst miss, had an amorphous layer at the interface, which the calculation lacks, but it fails without them too. SiGe and interface energies are unchecked. So these values are this method's, and aren't known to be a real contact's.", "properties": {}}, "known_limit": "In the comparison with measurements, six of the seven contacts on Ge whose electron barriers were calculated under 0.35 eV measure 0.49 to 0.60 eV. So a low calculated electron barrier on Ge, or a high one for holes, is probably not a real contact's.", "notes": ["every interface is clean and at 0 K; the search lets the outer 3 to 4 Å of each crystal mix, which for a reactive metal can take up most or all of the contact, as that may be only 11 Å thick", "the search is short and can miss the lowest arrangement, and the barriers have no image lowering or band bending", "the k-mesh is shifted to leave out the zone's centre, so states at a band's very edge aren't sampled; a negative barrier means that the Fermi level lies in the band, and its size is rough", "VASP supplied the band edges' small steps from the k-mesh to the true extrema, and the spin–orbit shift"], "caution": "Some of these results are doubtful; see the notes after them.", "electron_barrier_eV": 0.46, "hole_barrier_eV": 0.2, "hse06_band_gap_eV": 0.65, "interface_energy_J_per_m2": -0.4, "interface_energy_with_no_reservoir_J_per_m2": 0.18, "values_are": "means over the cells", "cells_without_a_result": 0, "barrier_standard_error_eV": 0.24, "barrier_standard_error_is": "from the difference between a cell's two interfaces", "chemical_potentials_against_the_elements_eV": {"Ge": 0.0, "Sc": -0.58, "Ru": -0.58}, "cells": [{"contact_face": "(111)", "contact_strains_percent": [2.6, 2.6], "area_angstrom2": 55.8, "formula": "Ge58Ru21Sc28", "electron_barrier_eV": 0.46, "hole_barrier_eV": 0.2, "interface_energy_J_per_m2": -0.4, "rough_electron_barriers_at_the_semiconductors_upper_and_lower_faces_from_the_field_in_its_middle_eV": [0.22, 0.69], "depth_of_the_deepest_atom_whose_bonding_differs_from_the_bulks_angstrom": 4.1, "k_mesh": [4, 4, 1], "largest_force_eV_per_angstrom": 0.097, "relaxation_settled": true, "thickest_mixed_layer_angstrom": 1.8, "contact_atoms": 49, "contact_atoms_over_3.6_angstrom_from_the_semiconductors": 27, "structure_from_the_learned_potential": {"lattice_angstrom": [[8.027, 0.0, 0.0], [-4.013, 6.951, 0.0], [-3.55, 0.429, 38.492]], "species": ["Ru", "Ru", "Ru", "Sc", "Sc", "Sc", "Ru", "Ru", "Ru", "Sc", "Sc", "Sc", "Ge", "Ge", "Ge", "Ge", "Sc", "Sc", "Ge", "Ge", "Ge", "Ge", "Ge", "Ge", "Ge", "Ge", "Ge", "Ge", "Ge", "Ge", "Ge", "Ge", "Ge", "Ge", "Ge", "Ge", "Ge", "Ge", "Ge", "Ge", "Ge", "Ge", "Ge", "Ge", "Ge", "Ge", "Ge", "Ge", "Ge", "Ge", "Ge", "Ge", "Ge", "Ge", "Ge", "Ge", "Ge", "Ge", "Ge", "Ge", "Ge", "Ge", "Ge", "Ge", "Ge", "Ge", "Ge", "Ge", "Ge", "Sc", "Sc", "Ge", "Ge", "Ge", "Sc", "Sc", "Sc", "Ru", "Ru", "Ru", "Sc", "Sc", "Sc", "Ru", "Ru", "Ru", "Sc", "Sc", "Sc", "Ru", "Ru", "Ru", "Sc", "Sc", "Sc", "Ru", "Ru", "Ru", "Sc", "Sc", "Sc", "Ru", "Ru", "Ru", "Sc", "Sc", "Sc"], "cartesian_positions_angstrom": [[0.643, -0.036, -16.305], [0.643, 4.569, -16.282], [4.71, 2.31, -16.285], [3.35, -0.008, -15.666], [3.28, 4.588, -15.548], [-0.657, 2.246, -15.502], [-1.999, 4.697, -14.484], [1.92, 6.874, -14.315], [2.091, 2.249, -14.3], [-3.394, 6.875, -13.719], [4.794, 2.416, -13.697], [0.468, 4.516, -13.645], [3.432, 0.077, -13.04], [3.008, 4.512, -12.779], [-0.542, 2.096, -12.504], [-2.496, 4.867, -12.053], [5.67, -0.004, -11.474], [2.517, 1.975, -11.358], [1.223, 4.322, -10.898], [0.526, 0.111, -10.939], [5.481, 2.771, -10.813], [4.024, 0.032, -8.953], [1.96, 3.535, -8.651], [4.039, 6.95, -8.553], [6.021, 3.385, -8.52], [2.07, 1.167, -7.822], [-0.044, 4.734, -7.818], [4.013, 4.61, -7.791], [5.957, 1.068, -7.753], [2.007, 1.158, -5.325], [0.0, 4.634, -5.325], [6.02, 1.158, -5.325], [4.013, 4.634, -5.325], [4.013, 2.317, -4.506], [2.007, 5.793, -4.506], [0.0, 2.317, -4.506], [-2.007, 5.793, -4.506], [4.013, 2.317, -2.048], [2.007, 5.793, -2.048], [0.0, 2.317, -2.048], [-2.007, 5.793, -2.048], [-2.007, 3.476, -1.229], [-4.013, 6.951, -1.229], [2.007, 3.476, -1.229], [0.0, 6.951, -1.229], [6.02, 3.476, 1.229], [4.013, 6.951, 1.229], [2.007, 3.476, 1.229], [0.0, 6.951, 1.229], [0.0, 4.634, 2.048], [2.007, 1.158, 2.048], [4.013, 4.634, 2.048], [6.02, 1.158, 2.048], [0.0, 4.634, 4.506], [2.007, 1.158, 4.506], [4.013, 4.634, 4.506], [6.02, 1.158, 4.506], [2.007, 5.793, 5.325], [4.013, 2.317, 5.325], [-2.007, 5.793, 5.325], [0.0, 2.317, 5.325], [2.147, 5.63, 7.731], [-2.0, 5.82, 7.783], [-0.224, 2.335, 7.803], [4.057, 2.28, 7.829], [0.258, 6.87, 8.649], [1.885, 3.192, 8.709], [-0.02, 0.074, 8.776], [5.895, 3.614, 8.89], [2.281, 0.324, 10.396], [2.562, 5.181, 10.448], [-2.747, 4.759, 11.293], [5.045, 0.406, 11.378], [1.171, 2.779, 11.373], [-0.263, 0.479, 12.241], [3.83, 2.69, 12.354], [-0.221, 4.985, 12.347], [2.464, 0.402, 12.969], [-1.567, 2.714, 12.998], [2.443, 5.02, 12.993], [-2.893, 5.024, 14.127], [5.159, 0.411, 14.179], [1.087, 2.694, 14.176], [-0.21, 0.374, 14.835], [3.786, 2.713, 14.889], [-0.223, 5.034, 14.884], [2.458, 0.386, 15.852], [-1.56, 2.718, 15.841], [2.464, 5.023, 15.854], [-2.892, 5.023, 16.728], [5.132, 0.388, 16.739], [1.123, 2.706, 16.739], [3.8, 2.709, 17.65], [-0.218, 5.023, 17.645], [-0.214, 0.391, 17.623], [2.458, 0.388, 18.535], [-1.553, 2.705, 18.541], [2.463, 5.024, 18.524], [-2.881, 5.019, 19.435], [5.129, 0.401, 19.431], [1.123, 2.704, 19.436], [3.799, 2.702, 20.358], [-0.22, 5.024, 20.341], [-0.212, 0.395, 20.288], [2.474, 0.392, 21.234], [-1.562, 2.722, 21.24], [2.458, 5.011, 21.18]]}, "structure_relaxed_in_r2scan": {"lattice_angstrom": [[8.027, 0.0, 0.0], [-4.013, 6.951, 0.0], [-3.524, 0.446, 38.492]], "species": ["Ru", "Ru", "Ru", "Sc", "Sc", "Sc", "Ru", "Ru", "Ru", "Sc", "Sc", "Sc", "Ge", "Ge", "Ge", "Ge", "Sc", "Sc", "Ge", "Ge", "Ge", "Ge", "Ge", "Ge", "Ge", "Ge", "Ge", "Ge", "Ge", "Ge", "Ge", "Ge", "Ge", "Ge", "Ge", "Ge", "Ge", "Ge", "Ge", "Ge", "Ge", "Ge", "Ge", "Ge", "Ge", "Ge", "Ge", "Ge", "Ge", "Ge", "Ge", "Ge", "Ge", "Ge", "Ge", "Ge", "Ge", "Ge", "Ge", "Ge", "Ge", "Ge", "Ge", "Ge", "Ge", "Ge", "Ge", "Ge", "Ge", "Sc", "Sc", "Ge", "Ge", "Ge", "Sc", "Sc", "Sc", "Ru", "Ru", "Ru", "Sc", "Sc", "Sc", "Ru", "Ru", "Ru", "Sc", "Sc", "Sc", "Ru", "Ru", "Ru", "Sc", "Sc", "Sc", "Ru", "Ru", "Ru", "Sc", "Sc", "Sc", "Ru", "Ru", "Ru", "Sc", "Sc", "Sc"], "cartesian_positions_angstrom": [[0.635, -0.032, -16.317], [0.615, 4.584, -16.281], [4.696, 2.313, -16.3], [3.336, 0.001, -15.672], [3.273, 4.585, -15.572], [-0.67, 2.262, -15.513], [-2.018, 4.704, -14.524], [1.896, 6.853, -14.332], [2.097, 2.247, -14.326], [-3.404, 6.872, -13.762], [4.816, 2.411, -13.708], [0.419, 4.501, -13.634], [3.432, 0.106, -13.036], [2.974, 4.45, -12.824], [-0.514, 2.033, -12.496], [-2.563, 4.88, -12.076], [5.661, -0.003, -11.465], [2.662, 1.965, -11.228], [1.28, 4.326, -10.883], [0.639, 0.154, -10.919], [5.569, 2.781, -10.844], [4.019, 0.028, -8.956], [1.955, 3.518, -8.602], [4.003, 6.938, -8.548], [6.036, 3.386, -8.511], [2.054, 1.13, -7.823], [-0.045, 4.738, -7.81], [4.011, 4.607, -7.794], [5.934, 1.074, -7.752], [2.007, 1.158, -5.325], [0.0, 4.634, -5.325], [6.02, 1.158, -5.325], [4.013, 4.634, -5.325], [4.013, 2.317, -4.506], [2.007, 5.793, -4.506], [0.0, 2.317, -4.506], [-2.007, 5.793, -4.506], [4.013, 2.317, -2.048], [2.007, 5.793, -2.048], [0.0, 2.317, -2.048], [-2.007, 5.793, -2.048], [-2.007, 3.476, -1.229], [-4.013, 6.951, -1.229], [2.007, 3.476, -1.229], [0.0, 6.951, -1.229], [6.02, 3.476, 1.229], [4.013, 6.951, 1.229], [2.007, 3.476, 1.229], [0.0, 6.951, 1.229], [0.0, 4.634, 2.048], [2.007, 1.158, 2.048], [4.013, 4.634, 2.048], [6.02, 1.158, 2.048], [0.0, 4.634, 4.506], [2.007, 1.158, 4.506], [4.013, 4.634, 4.506], [6.02, 1.158, 4.506], [2.007, 5.793, 5.325], [4.013, 2.317, 5.325], [-2.007, 5.793, 5.325], [0.0, 2.317, 5.325], [2.179, 5.626, 7.74], [-2.011, 5.831, 7.785], [-0.246, 2.342, 7.807], [4.038, 2.252, 7.847], [0.257, 6.838, 8.642], [1.857, 3.149, 8.748], [-0.046, 0.12, 8.81], [5.855, 3.625, 8.871], [2.273, 0.317, 10.352], [2.602, 5.19, 10.4], [-2.699, 4.677, 11.24], [5.087, 0.419, 11.356], [1.157, 2.771, 11.335], [-0.25, 0.455, 12.179], [3.822, 2.684, 12.353], [-0.216, 4.991, 12.335], [2.495, 0.407, 12.951], [-1.564, 2.71, 12.986], [2.423, 4.998, 12.98], [-2.901, 5.032, 14.102], [5.159, 0.396, 14.16], [1.089, 2.69, 14.154], [-0.218, 0.377, 14.819], [3.798, 2.721, 14.889], [-0.238, 5.026, 14.881], [2.45, 0.384, 15.862], [-1.562, 2.703, 15.844], [2.46, 5.022, 15.858], [-2.894, 5.018, 16.7], [5.128, 0.388, 16.709], [1.116, 2.706, 16.71], [3.794, 2.709, 17.646], [-0.219, 5.015, 17.642], [-0.218, 0.388, 17.613], [2.462, 0.389, 18.526], [-1.556, 2.712, 18.53], [2.463, 5.036, 18.516], [-2.883, 5.04, 19.428], [5.14, 0.409, 19.413], [1.124, 2.717, 19.419], [3.809, 2.723, 20.354], [-0.213, 5.041, 20.338], [-0.201, 0.41, 20.289], [2.485, 0.419, 21.213], [-1.548, 2.746, 21.21], [2.466, 5.027, 21.164]]}}], "notes_on_the_results": {"notes": ["at electron barriers under 0.28 eV the Fermi level is inside r²SCAN's own conduction band, whose electrons may hold the barrier up", "at hole barriers under 0.02 eV the Fermi level is inside r²SCAN's own valence band, whose holes may hold the barrier up", "in its cell the two crystals have mixed, so the interface isn't abrupt: the barrier there is that of the mixed layer found, and not of the contact's own crystal and face, and the interface energy includes the heat of that reaction, as far as this thin cell and short search let it go", "the search could add or remove atoms at the chemical potentials given, as if from a reservoir, and the interface energy includes what that gained; had the two crystals been their only source, with pure elements left over, the same cells would give 0.18 J/m², or less if those elements reacted in turn"]}, "run_times": ["structure search with the learned potential PET-MAD (107 atoms): 778 s on 16 vCPUs (AMD EPYC).", "r²SCAN relaxation in our DFT code (107 atoms): 90 s on 16 vCPUs (AMD EPYC).", "r²SCAN single point in our DFT code (107 atoms): 526 s on 16 vCPUs (Intel Xeon)."]}